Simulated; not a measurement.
{"material": "amorphous SiO₂/largely crystalline HfO₂ with an oxide layer of 75% Al and 25% B", "family": "dipole layers between amorphous silica and largely crystalline hafnia", "design": {"dopant": "Al", "codopant": "B", "share": 25}, "added_cations_1e14_per_cm2": {"Al": 5.44, "B": 1.81}, "method": "Learned potentials made this structure. NEP89 quenched the two films, and PET-MAD relaxed them, and then, with every mass set to 25 u, melted the middle of the stack at 5000 K, held it at 3200 K for 4.5 ps, cooled it to 1400 K in 9 ps and then to 100 K, and relaxed it. r²SCAN at 500 eV (PAW, Γ point, dipole correction) then relaxed it for up to 12 steps, towards 0.12 eV/Å. Atoms tagged 0 stayed where the potentials put them, and those tagged 2 moved as one body. The undoped stacks' and crystalline oxides' values were calculated beforehand in the DFT code, with the same PAW files. A threshold shift is the vacuum step of a blank, which is the same stack with a layer of HfO₂, less this stack's.", "check_against_measurements": "This method missed its check: for six elements, differences between mean shifts were 0.32 V off, where 0.25 was allowed and predicting no change gives 0.44. That supports a large change's direction, and not its size. The other quantities are unchecked. Measured with Al alone, in other stacks: +40 mV for each 10¹⁴/cm² (Suarez-Segovia et al., IEEE Electron Device Letters), and +0.12 V for 0.56 nm of its oxide (Zheng et al., IEEE Transactions on Electron Devices, 2022). No measured shift was compared for B.", "limits": "There is no silicon channel, gate metal or fixed charge, and the layer was put at the interface by hand. The potentials have no explicit long-range electrostatics. PET-MAD's energies favour large dipoles more than r²SCAN's do, so it probably exaggerates differences between layers. The slab's free faces can set its gap. The melt's height is fixed by an assumed volume for each oxide, which the added thickness mostly repeats.", "note": "This is one small glass. Its step scatters from glass to glass by 0.6 to 1.2 V, depending on the layer, so only the mean of many is a prediction. A state's shares are as the DFT code divides it among the atoms, and another division would give other shares.", "zero_of_the_shifts": "The blank only adds HfO₂ to HfO₂, which should shift nothing, yet its vacuum step lies 0.26 ± 0.05 V from that of the stack with no layer, for an unknown cause. So the zero of these shifts is unsure by about that much, and those from the blank were mostly more negative than the measured ones.", "threshold_shift_of_all_cells_V": {"mean": 0.13, "standard_error": 0.077, "cells": 128, "mean_from_the_stack_with_no_layer": 0.394}, "r2SCAN": {"vacuum_step_hafnia_less_silica_eV": -2.528, "slab_gap_eV": 3.717, "highest_filled_state_shares": {"Si": 0.02, "O": 0.96, "Hf": 0.0, "B": 0.0, "Al": 0.02}, "lowest_empty_state_shares": {"Si": 0.0, "O": 0.39, "Hf": 0.61, "B": 0.0, "Al": 0.0}, "threshold_shift_V": 0.611, "largest_force_left_eV_per_angstrom": 0.118, "dopants": {"Al": {"effective_coordination_number": 3.84, "oxygen_bond_angstrom": 1.761, "share_of_its_oxygens_on_Si": 0.32, "share_of_its_oxygens_on_Hf": 0.53}, "B": {"effective_coordination_number": 2.96, "oxygen_bond_angstrom": 1.367, "share_of_its_oxygens_on_Si": 0.17, "share_of_its_oxygens_on_Hf": 0.5}}, "Si_O_Si_bridges": 45, "oxygens_on_one_Si": 6, "O_O_bonds": 0}, "structure_from_the_learned_potentials": {"cell_angstrom": [10.5, 10.5, 28.0], "elements": "Si Si O O Si O Si O O O O O Si O O O Si O O O O Si O O Si O O O O O Si O O O O O O Si O O Si O O O Si O O O O O O Si O Si O O O Si O Si Si O Si Si Si Si Si O Si O Si O O O O Hf O Hf O O Hf O O Hf Hf Hf O Hf Hf O Hf O O O O O O O O Hf Hf O O O Hf Hf O Hf O O O O O Hf O O Hf Hf O O O Hf O O O O O Hf O O O Hf Hf O O O O Hf Hf Hf O O O O O B O Al O O Al Al O B O O O O O Al Al O O Al", "tags": "11101100101010010100111100111001100011101110011100100000011110100000011022212222111112112111122221212221221222112112221111211121112221221121212111111111111111111111", "positions_angstrom": [[10.174, 7.479, 11.346], [8.309, 4.751, 9.852], [9.655, 7.515, 9.801], [8.092, 8.083, 7.516], [0.125, 2.863, 8.933], [9.019, 8.028, 12.328], [3.524, 4.917, 7.541], [3.116, 3.634, 6.597], [2.921, 9.973, 10.698], [4.098, 6.416, 5.05], [1.107, 3.61, 12.233], [0.769, 2.7, 5.62], [2.476, 8.992, 11.965], [2.774, 8.664, 6.02], [2.64, 6.227, 7.182], [7.644, 1.224, 9.418], [5.498, 5.743, 5.682], [9.886, 4.191, 9.691], [1.29, 6.825, 5.094], [4.812, 10.078, 5.614], [4.479, 8.14, 9.616], [3.797, 4.955, 10.615], [8.156, 5.673, 11.154], [5.501, 10.319, 10.082], [6.309, 0.128, 5.808], [5.06, 5.32, 7.188], [6.36, 7.99, 11.709], [5.018, 5.984, 10.787], [3.335, 4.645, 9.103], [6.863, 2.955, 7.251], [2.055, 2.389, 6.577], [5.26, 2.221, 9.101], [3.739, 7.951, 12.1], [10.346, 6.828, 7.435], [1.585, 2.335, 8.135], [8.13, 5.674, 8.529], [2.291, 9.604, 13.433], [6.819, 0.561, 10.668], [6.266, 1.808, 11.553], [6.619, 6.899, 5.626], [10.427, 2.51, 11.866], [0.136, 1.956, 10.302], [4.457, 3.602, 11.196], [3.594, 10.123, 8.049], [2.75, 7.057, 5.789], [7.012, 3.783, 9.956], [2.536, 5.539, 11.406], [7.805, 10.134, 11.494], [6.418, 1.572, 5.049], [9.166, 7.465, 5.194], [0.11, 1.357, 12.954], [3.431, 10.082, 6.442], [10.021, 4.987, 5.683], [7.791, 7.989, 5.908], [2.642, 0.963, 6.079], [6.151, 4.342, 5.074], [6.517, 0.387, 7.393], [4.937, 7.557, 11.078], [1.083, 8.244, 11.499], [4.079, 9.719, 9.559], [1.434, 5.15, 12.504], [9.66, 3.036, 7.604], [5.744, 2.934, 10.511], [9.029, 7.041, 8.355], [10.364, 6.546, 5.824], [6.956, 3.012, 5.618], [6.589, 1.735, 8.278], [8.534, 3.008, 5.222], [9.867, 3.431, 6.029], [9.065, 3.316, 12.208], [7.6, 8.793, 12.369], [7.341, 9.453, 5.355], [5.93, 7.304, 22.945], [8.322, 9.053, 20.938], [3.122, 0.303, 22.893], [5.628, 3.627, 16.954], [5.601, 2.054, 21.134], [9.739, 0.3, 21.423], [5.929, 0.304, 22.946], [3.073, 9.055, 20.936], [0.405, 7.458, 17.518], [9.543, 7.331, 19.315], [3.553, 2.911, 17.023], [2.9, 2.314, 18.828], [0.353, 3.929, 17.478], [7.074, 9.053, 22.523], [1.712, 4.067, 18.964], [7.748, 1.872, 18.89], [4.488, 7.304, 21.419], [4.64, 5.444, 17.426], [3.121, 8.905, 18.858], [2.384, 2.385, 14.484], [4.61, 8.828, 17.492], [5.601, 5.553, 21.133], [3.072, 2.055, 20.936], [0.68, 0.3, 22.949], [3.072, 5.557, 20.936], [10.493, 5.964, 12.108], [8.37, 3.805, 22.897], [8.295, 5.574, 18.783], [1.826, 5.551, 22.524], [5.929, 3.805, 22.947], [0.35, 9.052, 21.136], [5.886, 1.985, 18.1], [7.075, 5.553, 22.524], [1.825, 2.051, 22.523], [9.547, 3.81, 19.143], [7.074, 2.053, 22.524], [0.68, 3.802, 22.951], [3.121, 3.804, 22.892], [6.846, 10.437, 18.724], [4.253, 7.233, 19.387], [8.322, 2.055, 20.939], [5.432, 7.113, 16.654], [1.826, 7.205, 18.873], [3.122, 7.304, 22.895], [9.738, 7.301, 21.424], [4.489, 3.805, 21.419], [3.839, 0.392, 19.045], [1.082, 1.932, 17.909], [8.043, 0.742, 14.767], [3.114, 5.555, 18.784], [0.35, 5.552, 21.137], [8.762, 1.677, 17.212], [1.721, 5.582, 16.861], [9.682, 5.689, 17.297], [0.349, 2.052, 21.138], [5.318, 0.239, 17.109], [4.224, 3.804, 19.368], [1.354, 9.504, 18.06], [0.682, 7.301, 22.948], [1.826, 9.05, 22.522], [9.738, 3.801, 21.424], [7.103, 7.225, 18.243], [8.371, 7.304, 22.898], [8.371, 0.302, 22.896], [9.419, 8.962, 17.243], [8.134, 8.914, 18.8], [4.489, 0.305, 21.42], [10.469, 0.313, 17.436], [5.6, 9.054, 21.133], [9.384, 0.295, 19.292], [8.322, 5.556, 20.938], [7.107, 4.02, 18.36], [1.797, 5.602, 13.979], [7.356, 10.087, 14.889], [6.65, 9.718, 16.038], [8.886, 5.003, 12.547], [7.269, 9.134, 13.902], [0.71, 0.277, 15.52], [2.083, 9.656, 15.155], [0.786, 1.793, 14.49], [7.403, 3.557, 15.542], [7.491, 4.897, 15.103], [1.485, 8.02, 15.787], [6.631, 5.668, 15.836], [10.23, 2.894, 15.525], [3.422, 0.118, 15.983], [8.259, 5.324, 14.109], [3.559, 1.856, 15.536], [2.34, 6.462, 15.36], [5.322, 1.891, 15.686], [3.986, 7.026, 15.395], [8.557, 2.216, 15.508]]}, "structure_after_r2SCAN": {"cell_angstrom": [10.5, 10.5, 28.0], "elements": "Si Si O O Si O Si O O O O O Si O O O Si O O O O Si O O Si O O O O O Si O O O O O O Si O O Si O O O Si O O O O O O Si O Si O O O Si O Si Si O Si Si Si Si Si O Si O Si O O O O Hf O Hf O O Hf O O Hf Hf Hf O Hf Hf O Hf O O O O O O O O Hf Hf O O O Hf Hf O Hf O O O O O Hf O O Hf Hf O O O Hf O O O O O Hf O O O Hf Hf O O O O Hf Hf Hf O O O O O B O Al O O Al Al O B O O O O O Al Al O O Al", "tags": "11101100101010010100111100111001100011101110011100100000011110100000011022212222111112112111122221212221221222112112221111211121112221221121212111111111111111111111", "positions_angstrom": [[10.323, 7.347, 11.286], [8.366, 4.72, 9.826], [9.695, 7.457, 9.793], [8.092, 8.083, 7.516], [0.134, 2.822, 8.896], [9.216, 7.968, 12.282], [3.524, 4.917, 7.541], [3.116, 3.634, 6.597], [3.013, 9.851, 10.634], [4.098, 6.416, 5.05], [1.248, 3.423, 11.97], [0.769, 2.7, 5.62], [2.653, 8.793, 11.836], [2.774, 8.664, 6.02], [2.64, 6.227, 7.182], [7.682, 1.207, 9.382], [5.498, 5.743, 5.682], [9.943, 4.161, 9.683], [1.29, 6.825, 5.094], [4.812, 10.078, 5.614], [4.635, 8.112, 9.428], [3.907, 4.887, 10.552], [8.252, 5.56, 11.189], [5.566, 10.284, 10.086], [6.309, 0.128, 5.808], [5.06, 5.32, 7.188], [6.608, 7.846, 11.39], [5.144, 5.9, 10.543], [3.342, 4.556, 9.087], [6.863, 2.955, 7.251], [2.055, 2.389, 6.577], [5.286, 2.202, 9.142], [3.99, 7.846, 11.928], [10.346, 6.828, 7.435], [1.585, 2.335, 8.135], [8.13, 5.674, 8.529], [2.442, 9.331, 13.322], [6.908, 0.507, 10.638], [6.373, 1.743, 11.559], [6.619, 6.899, 5.626], [10.524, 2.328, 11.755], [0.073, 1.826, 10.184], [4.574, 3.587, 11.239], [3.594, 10.123, 8.049], [2.75, 7.057, 5.789], [7.094, 3.726, 9.957], [2.692, 5.484, 11.4], [7.924, 10.062, 11.416], [6.418, 1.572, 5.049], [9.166, 7.465, 5.194], [0.26, 1.121, 12.771], [3.431, 10.082, 6.442], [10.021, 4.987, 5.683], [7.791, 7.989, 5.908], [2.642, 0.963, 6.079], [6.151, 4.342, 5.074], [6.517, 0.387, 7.393], [5.138, 7.47, 10.841], [1.277, 8.022, 11.365], [4.175, 9.674, 9.495], [1.545, 4.942, 12.365], [9.66, 3.036, 7.604], [5.836, 2.885, 10.539], [9.029, 7.041, 8.355], [10.364, 6.546, 5.824], [6.956, 3.012, 5.618], [6.589, 1.735, 8.278], [8.534, 3.008, 5.222], [9.867, 3.431, 6.029], [9.21, 3.139, 12.235], [7.753, 8.655, 12.185], [7.341, 9.453, 5.355], [6.058, 6.859, 22.722], [8.451, 8.608, 20.715], [3.251, -0.142, 22.669], [5.8, 3.194, 16.731], [5.73, 1.609, 20.911], [9.868, -0.145, 21.2], [6.058, -0.141, 22.722], [3.201, 8.61, 20.712], [0.546, 7.033, 17.332], [9.688, 6.906, 19.1], [3.729, 2.436, 16.818], [3.047, 1.86, 18.607], [0.5, 3.489, 17.275], [7.202, 8.608, 22.299], [1.844, 3.608, 18.761], [7.921, 1.474, 18.667], [4.616, 6.859, 21.195], [4.751, 4.942, 17.226], [3.276, 8.482, 18.632], [2.579, 1.98, 14.272], [4.79, 8.424, 17.287], [5.73, 5.108, 20.91], [3.2, 1.61, 20.713], [0.809, -0.145, 22.725], [3.2, 5.112, 20.713], [10.624, 5.814, 12.027], [8.499, 3.36, 22.674], [8.438, 5.15, 18.571], [1.954, 5.106, 22.3], [6.058, 3.36, 22.724], [0.479, 8.607, 20.912], [6.052, 1.574, 17.899], [7.203, 5.108, 22.3], [1.954, 1.606, 22.3], [9.67, 3.355, 18.936], [7.203, 1.608, 22.3], [0.808, 3.357, 22.728], [3.249, 3.358, 22.668], [7.002, 10.031, 18.56], [4.409, 6.776, 19.13], [8.45, 1.61, 20.716], [5.552, 6.637, 16.567], [1.968, 6.79, 18.684], [3.25, 6.859, 22.671], [9.866, 6.856, 21.2], [4.617, 3.36, 21.196], [4.008, -0.051, 18.872], [1.228, 1.488, 17.72], [8.264, 0.386, 14.517], [3.222, 5.1, 18.569], [0.478, 5.106, 20.913], [8.918, 1.27, 16.981], [1.883, 5.163, 16.698], [9.835, 5.251, 17.11], [0.478, 1.607, 20.915], [5.5, -0.169, 16.919], [4.345, 3.359, 19.16], [1.511, 9.098, 17.859], [0.81, 6.856, 22.725], [1.955, 8.605, 22.299], [9.866, 3.356, 21.201], [7.249, 6.802, 18.075], [8.5, 6.859, 22.675], [8.5, -0.143, 22.673], [9.579, 8.53, 17.035], [8.275, 8.506, 18.578], [4.618, -0.14, 21.197], [10.609, -0.112, 17.225], [5.729, 8.609, 20.909], [9.535, -0.137, 19.073], [8.45, 5.111, 20.715], [7.255, 3.604, 18.153], [1.851, 5.228, 13.889], [7.523, 9.773, 14.696], [6.925, 9.422, 15.906], [9.055, 4.834, 12.505], [7.263, 8.865, 13.705], [0.867, -0.108, 15.331], [2.243, 9.265, 15.025], [0.984, 1.406, 14.302], [7.616, 3.198, 15.347], [7.716, 4.563, 15.004], [1.67, 7.627, 15.639], [6.798, 5.271, 15.735], [10.439, 2.507, 15.36], [3.59, -0.287, 15.819], [8.544, 5.105, 14.12], [3.757, 1.424, 15.303], [2.504, 6.065, 15.218], [5.516, 1.474, 15.464], [4.154, 6.584, 15.247], [8.756, 1.848, 15.274]]}, "run_times": ["melt and quench of 2 cells with the learned potential PET-MAD, 64 runs (164 atoms): 2,180 to 7,327 s each on 4 vCPUs (AMD EPYC, Intel Xeon).", "r²SCAN relaxation, 128 runs (164 atoms): 112 to 1,046 s each on 16 vCPUs (AMD EPYC, Intel Xeon).", "HSE06 single point, 4 runs (164 atoms): 366 to 703 s each on 16 vCPUs (AMD EPYC)."]}